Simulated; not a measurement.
{"formula": "CeAg2Br8", "space_group": "C2/m", "property": "effective masses", "method": {"name": "r²SCAN+rVV10 without spin–orbit coupling or phonons, as the bare bands' conductivity masses, averaged over each edge's carriers at 300 K", "program": "The DFT code and BoltzTraP2 26.3.1"}, "notes": ["A carrier's mass is the harmonic mean over directions.", "The distance to the next band is the least at one k-point, among the states within 0.1 eV of the edge.", "A density-of-states mass gives the effective density of states at 300 K, and can lie under the conductivity mass where a band isn't parabolic.", "Values are capped at 50 mₑ. A heavier mass is only rough, and the interpolation's noise can make it far too light.", "Coordinates of k are in the reciprocal axes of the conventional cell.", "The remaining notes are on the crystal's structure and ground state.", "r²SCAN leaves the 4f electron of trivalent Ce at the Fermi level, which can make an insulator a metal. A partly filled 4f shell has several states in r²SCAN, and a calculation can end in one that is up to 0.1 eV per atom above the lowest."], "caution": "Some of these results are doubtful; see the notes after them.", "values": {"electron_mass_mₑ": "over 50", "electron_masses_by_direction_mₑ": {"at 7° from c": "over 50", "at 7° from the normal to the bc plane": "over 50", "along b": "over 50"}, "electron_mass_within_layers_mₑ": "over 50", "electron_density_of_states_mass_mₑ": 29, "effective_density_of_conduction_states_at_300_K_per_cm3": 3.9e+21, "conduction_bottom_at": "zone-boundary point k = (1, 0, −0.5)", "distance_to_the_next_conduction_band_eV": 0.08, "hole_mass_mₑ": 1.9, "hole_masses_by_direction_mₑ": {"at 3° from the normal to the bc plane": 1.0, "at 3° from c": 3.3, "along b": 4.0}, "hole_mass_within_layers_mₑ": 1.5, "hole_density_of_states_mass_mₑ": 4.9, "effective_density_of_valence_states_at_300_K_per_cm3": 2.7e+20, "valence_top_at": "zone-boundary point k = (0.5, 0.5, 0)", "distance_to_the_next_valence_band_eV": 0.0}, "structure": {"cell": {"a": 10.869, "b": 10.638, "c": 6.824, "beta": 111.35}, "sites": [["Ag", "4i", 0.1454, 0, 0.6056], ["Ce", "2a", 0, 0, 0], ["Br", "4i", 0.254, 0, 0.3223], ["Br", "4i", 0.4269, 0, 0.8237], ["Br", "8j", 0.0833, 0.1915, 0.7988]], "relaxed_in": "r²SCAN+rVV10", "starting_structure": "a calculated one from the Alexandria database"}, "ground_state": {"method": "r²SCAN+rVV10", "program": "dft", "energy_above_hull_meV_per_atom": 59, "magnetic_order": "none"}, "notes_on_the_results": {"notes": ["Electrons, whose edge lies at the zone-boundary point k = (1, 0, −0.5): 170 mₑ at 7° from c, 1100 at 7° from the normal to the bc plane and 29000 along b, with a harmonic mean of 450. Within the layers the mass runs from 170 mₑ at 7° from c to 1100 at 7° from the normal to the bc plane, with a harmonic mean of 300. Their density-of-states mass, with all bands and valleys, is 29.1 mₑ. At the edge's own wavevector, the next band lies 0.12 eV higher. Among the states within 0.1 eV of the edge, that vertical distance falls to about 0.08 eV.", "HSE06 puts the conduction bottom at zone-boundary point k = (0, 0, 0.5), so the electrons' masses may differ from these.", "The gap of these bands, 0.86 eV, is well under HSE06's with spin–orbit coupling, 1.87, so their edges may be other states than the real ones, or have other shapes.", "The conduction band may be cerium's 4f, which r²SCAN misplaces.", "The remaining notes are on the crystal's structure and ground state.", "At its size, the gap in r²SCAN+rVV10 is typically 20 to 40% too narrow, by our tests, and can be under half the real one.", "Its Ce comes out tetravalent, with no moment, which is doubtful in a compound without N, O, F or Cl: in our tests Ce was trivalent in all 30 such compounds that had a gap and a measured structure, though most of their formulas ask for that. So the real crystal, if it exists, may have moments on Ce, and then a narrower gap or none, whatever the method's usual error."], "on_the_method": {"known_error": "We have no test on bands as narrow as its electrons', whose masses depend strongly on the functional, and whose real carriers often hop as small polarons."}}, "run_times": {"this_property": ["r²SCAN+rVV10 single point with band energies, 6 runs (11 atoms, 60 k-points): from 7 s (bands at 47 k-points) to 17 s (bands at 320 k-points) on 16 vCPUs (AMD EPYC), summing to 74 s.", "BoltzTraP2, band interpolation and Boltzmann transport (11 atoms, 11 bands, 583 irreducible k-points): 25 s on 4 vCPUs (AMD EPYC).", "Together these used 21 vCPU-minutes."]}}